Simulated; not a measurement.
{"material": "amorphous Si₅₅P₂₃Al₂₂ oxide", "nominal_atomic_percent": {"Al": 7.32, "O": 66.72, "P": 7.65, "Si": 18.3}, "how_its_cells_were_made": "The learned potential PET-MAD-S 1.6 cooled 6 melts of about 98 atoms (starting temperature 4100 to 4300 K) at 90 to 95 K/ps, with its pressure corrected to DFT's, to 45% of their starting temperature, and then to 300 K in a few ps. VASP, in r²SCAN+rVV10 without spin, then relaxed each glass's atoms and volume at 0 K. Springs kept the hot anions from pairing. So fast a quench leaves more disorder than a real glass has, and the composition may really crystallise or unmix.", "cells": 6, "density": {"method": "The volume that VASP's r²SCAN+rVV10 gave after the learned potential's quench.", "known_error": "It was 4% from the measured density (root mean square) in 45 oxide glasses and dense films.", "g_per_cm3": 2.27}, "thermal_conductivity": {"method": "Calculated by the harmonic theory of Allen and Feldman, in r²SCAN+rVV10 without spin, by our plane-wave PAW DFT code. That relaxed each cell's atoms again at its volume, to 0.003 eV/Å, and found its force constants by perturbation theory, at 500 eV and Γ. They were interpolated to 4×4×4 wavevectors, with the long-ranged forces of the Born charges. A mode's diffusivity sums its couplings to the others by the heat flux, and we gave that sum's delta function a Gaussian's standard deviation of 1.5 to 1.6 meV, which is four spacings of the lower half of the modes. The modes have Bose–Einstein statistics, and the structure is frozen at every temperature. Anharmonicity, the long free paths of sound waves, any electrons' heat and a film's interfaces are left out.", "known_error": "It usually reads low, and it failed its check on films. For about 55 bulk oxide glasses at room temperature, it gave a median 0.8 of the measured value, and 0.65 to 1.1 for eight in ten. About a quarter of those were measured as diffusivities, which we multiplied by our own heat capacities. For 19 oxide and nitride films the median was 0.8 too, but that range was 0.5 to 1.6, and it predicted the changes between one laboratory's films no better than assuming none. In–Zn and In–Ga–Zn oxides read 0.45 to 0.75, and no oxide of Hf or Zr could be checked. Other temperatures are nearly unchecked, and the cold values can be much lower still, as Si₃N₄'s was at 100 K.", "numerical_tests": "In tests on three to fourteen oxide cells each, other k-points, a higher cutoff or HSE06 moved the value at 300 K by under 2%. Twice the atoms moved Al₂O₃'s by 2%, and SiO₂'s by −1 ± 8%. VASP's force constants, with our own sum, agreed within 3% in two cells.", "at_300_k_w_per_m_k": 0.798, "its_standard_error_over_the_cells": 0.03, "by_cell_at_300_k_w_per_m_k": {"1": 0.898, "2": 0.853, "3": 0.741, "4": 0.694, "5": 0.848, "6": 0.752}, "thermal_diffusivity_at_300_k_mm2_per_s": 0.474, "by_temperature_w_per_m_k": {"100 K": 0.399, "150 K": 0.551, "200 K": 0.659, "250 K": 0.738, "300 K": 0.798, "400 K": 0.882, "500 K": 0.936, "600 K": 0.971}}, "minimum_thermal_conductivity": {"method": "Cahill and Pohl's formula, for comparison, with the speeds of sound from Voigt's averages of VASP's r²SCAN+rVV10 elastic constants. For those a learned potential proposed how the ions follow a strain.", "known_error": "For about 75 oxides and nitrides, the value at 300 K was a median 1.0 times the measured one, and 0.7 to 1.6 for eight in ten. Such cells' Young's moduli average about a fifth under the measured ones, so the speeds are probably a tenth low.", "longitudinal_and_transverse_speeds_km_per_s": [5.47, 3.34], "at_300_k_w_per_m_k": 1.0, "at_high_temperature_w_per_m_k": 1.1}, "thermodynamics": {"method": "Our harmonic sums over the same r²SCAN+rVV10 modes of our DFT code, at constant volume.", "known_error": "They weren't checked against measurements. They leave out anharmonicity, expansion, the glass transition and the configurational entropy.", "heat_capacity_j_per_g_k": {"100 K": 0.266, "150 K": 0.415, "200 K": 0.542, "250 K": 0.649, "300 K": 0.739, "400 K": 0.875, "500 K": 0.969, "600 K": 1.03}, "vibrational_entropy_at_300_k_j_per_k_and_mole_of_atoms": 14.4, "zero_point_energy_mev_per_atom": 103.0}, "vibrations": {"method": "Our sums over the same harmonic r²SCAN+rVV10 modes and Allen–Feldman diffusivities of our DFT code, with the cells pooled. A participation ratio is 1 where all atoms share a mode's energy equally.", "known_error": "They weren't checked against measurements. In four cells of various glasses, VASP's wavenumbers agreed within about 5 cm⁻¹ (root mean square). So small a cell describes the lowest band poorly, and overstates a localised mode's participation ratio.", "columns": ["per cent of the modes", "their mean diffusivity in mm²/s", "per cent of the conductivity at 300 K", "their mean participation ratio at Γ", "per cent of the infrared intensity at Γ, by the Born charges of every cell"], "by_wavenumber_per_cm": {"0 to 100": [6.4, 0.852, 19.0, 0.48, 0.1], "100 to 200": [11.7, 0.694, 27.4, 0.49, 0.5], "200 to 300": [11.7, 0.529, 19.3, 0.47, 1.3], "300 to 400": [12.6, 0.407, 14.4, 0.45, 4.5], "400 to 500": [11.5, 0.289, 8.2, 0.44, 10.2], "500 to 600": [6.4, 0.264, 3.5, 0.37, 4.5], "600 to 700": [6.3, 0.3, 3.1, 0.34, 3.9], "700 to 800": [7.4, 0.255, 2.5, 0.31, 6.0], "800 to 900": [4.8, 0.128, 0.7, 0.19, 5.2], "900 to 1000": [2.2, 0.059, 0.1, 0.08, 8.5], "1000 to 1100": [7.4, 0.172, 0.7, 0.18, 32.2], "1100 to 1200": [7.7, 0.255, 0.9, 0.22, 16.8], "1200 to 1300": [3.2, 0.211, 0.2, 0.11, 5.4], "1300 to 1400": [0.7, 0.043, 0.0, 0.04, 1.0]}}, "dielectric_response": {"method": "Perturbation theory in r²SCAN+rVV10 by our DFT code, on a shifted 2×2×2 mesh, with the ions' part from the harmonic modes at Γ. One soft mode can dominate that part in a cell, so these are medians over every cell.", "known_error": "These weren't themselves checked against measurements. In 356 oxide cells both constants were a median 2% above those of a method in VASP, whose static constant erred by about 25% against measured oxides. That one was 1.6 to 1.8 times too high for five of nine films with much La or Zr, and only 0.4 to 0.6 of the four highest measured constants, those of Nb₂O₅, SrTa₂O₆, LaLuO₃ and a bismuth borate.", "electronic_dielectric_constant": 2.16, "static_dielectric_constant": 4.19, "mean_born_charges_e": {"Al": 2.7, "O": -1.57, "P": 3.47, "Si": 3.19}}, "run_times": ["r²SCAN+rVV10 relaxation, perturbation theory with a field and Allen–Feldman sums in our DFT code, 6 runs (96 to 102 atoms): 338 to 495 s each on 16 vCPUs (AMD EPYC)."]}